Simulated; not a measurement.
{"formula": "Ca2B8O13(OH)2", "space_group": "P-1", "property": "orbital make-up of the electronic states", "method": {"name": "r²SCAN, with Löwdin's projections of the states", "program": "our DFT code", "known_error": "In our tests on 61 crystals, our DFT code and VASP agreed within 0.05 eV on a centre and 1 point on a share nine times in ten, but another choice of orbitals often changes a share by 10 to 60% of itself, and typically moves a centre by 0.1 eV, or by 0.3 for an early metal's d and 0.7 for a metal's p."}, "notes": ["Our DFT code projects the states on free atoms' orbitals, made orthogonal by Löwdin's method, and our own script averages over energy, so counts and shares are approximate.", "A shell's centre is the mean energy of the middle 80% of its filled states, over all its element's atoms, and its marks are the means around their 10% and 90% points. Its count includes its share of the bonds, so a formally empty shell has one too.", "What a shell has below the lowest energy that is counted, as in the 2s bands of N, O and F, is left out, so its count can be short.", "Energies are from the valence-band top, and states are counted down to −12 eV. A shell may have gaps between its marks, so its centre is a mean and needn't be a level. Weight in a distant band can pull a mark far out, and the centre too.", "The shares of the highest filled and the lowest empty state are means over any states that are degenerate with them. Those within 0.3 eV can differ, since a flatter band nearby can outweigh that state.", "The empty d shell of Ca is projected on for the shares, and not for the counts.", "The d shell of Ca is wide enough to take in part of the neighbours' states, so its weight in the filled states can be too high.", "The remaining notes are on the crystal's structure and ground state.", "The gap in r²SCAN is typically 20 to 30% too narrow, by our tests."], "caution": "Some of these results are doubtful; see the notes after them.", "values": {"filled_shells": {"H 1s": {"electrons_per_atom": 0.3, "centre_eV": -5.98, "lower_mark_eV": -7.9, "upper_mark_eV": -3.3}, "B 2p": {"electrons_per_atom": 1.1, "centre_eV": -5.23, "lower_mark_eV": -7.6, "upper_mark_eV": -2.3}, "O 2p": {"electrons_per_atom": 5.0, "centre_eV": -3.08, "lower_mark_eV": -7.3, "upper_mark_eV": -0.6}}, "shares_within_0.3_eV_of_the_valence_band_top_percent": {"O 2p": 96, "Ca 3d": 1, "B 2p": 1, "the rest": 2}, "shares_within_0.3_eV_of_the_conduction_band_bottom_percent": {"H 1s": 8, "B 2p": 5, "Ca 3d": 5, "O 2p": 4, "the rest": 78}, "shares_of_the_highest_filled_state_percent": {"O 2p": 96, "Ca 3d": 1, "B 2p": 1, "the rest": 2}, "shares_of_the_lowest_empty_state_percent": {"H 1s": 7, "Ca 3d": 4, "B 2p": 3, "O 2p": 2, "the rest": 84}}, "structure": {"cell": {"a": 6.419, "b": 9.333, "c": 10.029, "alpha": 116.96, "beta": 90.79, "gamma": 99.08}, "sites": [["Ca", "2i", 0.0137, 0.176, 0.2196], ["Ca", "2i", 0.3262, 0.1833, 0.6699], ["H", "2i", 0.3265, 0.1421, 1.0036], ["H", "2i", 0.3393, 0.3616, 0.9911], ["B", "2i", 0.0682, 0.1921, 0.9218], ["B", "2i", 0.0811, 0.4036, 0.6272], ["B", "2i", 0.2286, 0.8278, 0.472], ["B", "2i", 0.247, 0.9411, 0.2798], ["B", "2i", 0.2653, 0.532, 0.3437], ["B", "2i", 0.2887, 0.7395, 0.0212], ["B", "2i", 0.4206, 0.6097, 0.7604], ["B", "2i", 0.4399, 0.8419, 0.6886], ["O", "2i", 0.0015, 0.2398, 0.5529], ["O", "2i", 0.0262, 0.9179, 0.2297], ["O", "2i", 0.0496, 0.4846, 0.3495], ["O", "2i", 0.0926, 0.7464, 0.9722], ["O", "2i", 0.1767, 0.0957, 0.9798], ["O", "2i", 0.2202, 0.3207, 0.9146], ["O", "2i", 0.2795, 0.9533, 0.4274], ["O", "2i", 0.2879, 0.4469, 0.6781], ["O", "2i", 0.2991, 0.908, 0.6356], ["O", "2i", 0.3387, 0.7236, 0.721], ["O", "2i", 0.3479, 0.1022, 0.2863], ["O", "2i", 0.3504, 0.6926, 0.3938], ["O", "2i", 0.3555, 0.8119, 0.1718], ["O", "2i", 0.3626, 0.4024, 0.2808], ["O", "2i", 0.4313, 0.6687, 0.923]], "relaxed_in": "r²SCAN", "starting_structure": "a measured one from the Crystallography Open Database"}, "ground_state": {"method": "r²SCAN", "program": "our DFT code", "energy_above_hull_meV_per_atom": 0, "magnetic_order": "none"}, "notes_on_the_results": {"notes": ["The rest of the states lies in shells that aren't named, such as most elements' outer s, or in no orbital, as between the atoms. At the conduction-band bottom it is so large that the named shells are a poor description. Most metals' empty p shells aren't projected on, so their neighbours' counts and shares take in part of that weight."]}, "run_times": {"this_property": ["Our DFT code, r²SCAN single point with density of states, 2 runs (54 atoms, 36 k-points, 441-point k-mesh for the density of states): 3.5 to 4.7 min each on 16 vCPUs (AMD EPYC).", "Of these, the runs added for the analysis of the shells (methods run: r²SCAN) used 75 vCPU-minutes.", "Of these, the runs added for the analysis of the band edges (methods run: r²SCAN) used 55 vCPU-minutes.", "A calculation may also rest on runs that weren't added for it."]}}